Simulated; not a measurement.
{"formula": "LiUI4Br2", "space_group": "C2/m", "property": "orbital make-up of the electronic states", "method": {"name": "r²SCAN+rVV10, with Löwdin's projections of the states", "program": "our DFT code", "known_error": "In our tests on 61 crystals, our DFT code and VASP agreed within 0.05 eV on a centre and 1 point on a share nine times in ten, but another choice of orbitals often changes a share by 10 to 60% of itself, and typically moves a centre by 0.1 eV, or by 0.3 for an early metal's d and 0.7 for a metal's p."}, "notes": ["Our DFT code projects the states on free atoms' orbitals, made orthogonal by Löwdin's method, and our own script averages over energy, so counts and shares are approximate.", "A shell's centre is the mean energy of the middle 80% of its filled states, over all its element's atoms, and its marks are the means around their 10% and 90% points. Its count includes its share of the bonds, so a formally empty shell has one too.", "Energies are from the valence-band top, and states are counted down to −12 eV, or −17 for U 6d, I 5p and Br 4p. A shell may have gaps between its marks, so its centre is a mean and needn't be a level. Weight in a distant band can pull a mark far out, and the centre too.", "In reality the 5f states of U are much changed by spin–orbit coupling and by correlation, which are left out, so their figures are only a rough guide.", "The shares of the highest filled and the lowest empty state are means over any states that are degenerate with them. Those within 0.3 eV can differ, since a flatter band nearby can outweigh that state.", "The rest of the states lies in shells that aren't named, such as most elements' outer s, or in no orbital, as between the atoms. Most metals' empty p shells aren't projected on, so their neighbours' counts and shares take in part of that weight.", "The d shell of U is wide enough to take in part of the neighbours' states, so its weight in the filled states can be too high.", "These states are calculated without spin–orbit coupling, which would split Br 4p and I 5p.", "The remaining notes are on the crystal's structure and ground state.", "A partly filled 5f shell has several states in r²SCAN, and a calculation can end in one that is up to 0.1 eV per atom above the lowest, with another gap and another ranking of the magnetic orders.", "The ground state's moments on uranium are the spins alone, without the orbital moments that spin–orbit coupling brings. The real moments on uranium, and their order, may be quite different, or they may vanish.", "r²SCAN puts the filled 5f levels of uranium too high and the empty ones too low, so the real gap may be much wider than r²SCAN's, as it was by 1.5 to 2 eV in our tests of three dioxides.", "r²SCAN+rVV10 can choose the wrong magnetic order, or give one to a crystal that really has none."], "values": {"filled_shells": {"U 6d": {"electrons_per_atom": 2.7, "centre_eV": null, "lower_mark_eV": null, "upper_mark_eV": -1.4}, "U 5f": {"electrons_per_atom": 2.9, "centre_eV": -0.75, "lower_mark_eV": -1.9, "upper_mark_eV": -0.2}, "I 5p": {"electrons_per_atom": 5.1, "centre_eV": -1.29, "lower_mark_eV": -2.6, "upper_mark_eV": -0.3}, "Br 4p": {"electrons_per_atom": 5.2, "centre_eV": -2.18, "lower_mark_eV": -3.2, "upper_mark_eV": -0.9}}, "shares_within_0.3_eV_of_the_valence_band_top_percent": {"I 5p": 60, "U 5f": 33, "Br 4p": 6, "U 6d": 1}, "shares_within_0.3_eV_of_the_conduction_band_bottom_percent": {"U 5f": 69, "I 5p": 21, "Br 4p": 8, "the rest": 2}, "shares_of_the_highest_filled_state_percent": {"I 5p": 82, "Br 4p": 15, "U 5f": 2, "U 6d": 1}, "shares_of_the_lowest_empty_state_percent": {"U 5f": 76, "I 5p": 16, "Br 4p": 5, "the rest": 2}}, "structure": {"cell": {"a": 6.886, "b": 12.658, "c": 6.923, "beta": 94.25}, "sites": [["Li", "2a", 0, 0, 0], ["U", "2c", 0, 0, 0.5], ["I", "8j", 0.1856, 0.1601, 0.755], ["Br", "4i", 0.2995, 0, 0.2704]], "relaxed_in": "r²SCAN+rVV10", "starting_structure": "a calculated one, made by putting other elements into a structure from the Materials Project or the Crystallography Open Database and relaxing it with the learned potential PET-OMat"}, "ground_state": {"method": "r²SCAN+rVV10", "program": "our DFT code", "energy_above_hull_meV_per_atom": 12, "magnetic_order": "antiferromagnetic"}, "notes_on_the_results": {"notes": ["Part of U 6d lies far down, among the s bands, which pull its lower mark down to −12.4 eV, and can pull its centre too, which comes out at −3.64 eV, so neither is given as a value."]}, "run_times": {"this_property": ["Our DFT code, r²SCAN+rVV10 single point with density of states (16 atoms, 48 k-points, 320-point k-mesh for the density of states, spin-polarised): 2.6 min on 16 vCPUs (Intel Xeon)."]}}